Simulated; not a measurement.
{"formula": "CaMnIn2Cl6", "space_group": "R-3", "property": "magnetocrystalline anisotropy and orbital moments", "method": {"name": "r²SCAN with spin–orbit coupling, in the projected form, by second variation", "program": "dft", "known_error": "On insulators with first-row d³ or high-spin d⁵ ions in our tests, it missed the measured anisotropy by up to 0.35 meV per magnetic atom. On eight of those in the DFT code, second variation missed by up to 0.13 meV, which was half of that crystal's measured value, and gave the wrong sign for one with a tiny anisotropy. r²SCAN has no unique form for spins that can tilt. On 60 random magnets with small cells, in the DFT code but with older PAW data and coarser k-meshes, the spin–orbit part in its multicollinear form, which we trust less, differed from the projected form's by a median of 21%, and had the other sign for 6. In the projected form, second variation came within 10% of self-consistent runs for 56 of the 58 of those that had both."}, "notes": ["In the calculated order, spins are opposed in all of the Mn–Mn pairs at 7.14 Å and in none at 7.34 Å. The real crystal's pattern can be another.", "Spin–orbit coupling is added to the collinear state by second variation. In r²SCAN the spin moments within atomic spheres are Mn ±4.44 μB. This calculation leaves out the U, so its moments and gap differ from the ground state's. Without spin–orbit coupling, and on a rough k-mesh, the gap is about 3.6 eV.", "The anisotropy is for 0 K, and includes the dipolar energy. We haven't tested the orbital moments against measurements.", "The remaining notes are on the crystal's structure and ground state.", "In our tests on five chlorides and bromides, the gap in r²SCAN with a U was up to 1.5 eV too narrow.", "r²SCAN+U+rVV10 can choose the wrong magnetic order, or give one to a crystal that really has none."], "caution": "Some of these results are doubtful; see the notes after them.", "values": {"anisotropy_constant_MJ_per_m3": -0.021, "anisotropy_energy_meV_per_magnetic_atom": -0.034, "easy_plane_at_right_angles_to": "c", "direction_is_clear_of_the_known_error": false, "orbital_moments_μB": {"spins along c": {"Mn": 0.004}, "spins along a": {"Mn": 0.004}}}, "structure": {"cell": {"a": 7.342, "c": 17.243}, "sites": [["Ca", "3a", 0, 0, 0], ["Mn", "3b", 0, 0, 0.5], ["In", "6c", 0, 0, 0.2646], ["Cl", "18f", 0.0186, 0.4412, 0.2508]], "relaxed_in": "r²SCAN+U+rVV10 (U = 1.7 eV on Mn)", "starting_structure": "a calculated one from the Alexandria database"}, "ground_state": {"method": "r²SCAN+U+rVV10", "program": "dft", "energy_above_hull_meV_per_atom": 27, "magnetic_order": "antiferromagnetic"}, "notes_on_the_results": {"notes": ["The spins come out lying in the plane at right angles to c. Along c they cost 0.0344 meV per magnetic atom more, so K = −0.0206 MJ/m³. K is less than semilocal functionals usually miss by in an insulator, so which direction is easier isn't settled.", "In meV per magnetic atom, the energy along a less that along c is made of −0.0094 from spin–orbit coupling in second variation and −0.0250 from the dipolar fields between the atoms (without a sample's shape). Half the change in each element's spin–orbit energy is Ca −0.0001, Mn −0.0057, In −0.0022, Cl −0.0014. That splits what two elements cause together equally between them, and would add up to the first part if second order were exact.", "Orbital moments are means over a site's atoms, projected on orthogonalised (Löwdin) atomic orbitals, in second variation, and positive where parallel to the atom's spin.", "The dipolar part is summed over the spin density of the run without spin–orbit coupling. It leaves out each atom's field on itself, taking an atom to be all the points that lie nearest to it. With touching spheres as the atoms, it would be −0.0248 meV per magnetic atom, in place of −0.0250.", "In its projected form, r²SCAN sees the spin density only along the direction that is being tested, so a tilt of the spins away from that direction has no exchange field.", "The finest k-mesh has 200 points, with a smearing of 0.05 eV. The directions are compared by their free energies at that smearing. The PAW data and the cutoff, of 528 eV, are the defaults of the DFT code.", "The remaining notes are on the crystal's structure and ground state.", "The spins lie 7.1 Å or more apart and hardly couple, so they would be paramagnetic at all but the lowest temperatures."]}, "run_times": {"this_property": ["r²SCAN single point (20 atoms, 25 k-points, spin-polarised): 10 s on 8 vCPUs (Intel Xeon).", "NumPy and SciPy, dipolar sum over the spin density: 10 s on 8 vCPUs (Intel Xeon).", "r²SCAN single point with force-theorem magnetic anisotropy, continued from the converged state, 2 runs (20 atoms, 25 k-points, spin-polarised): 32 s and 97 s (200-point k-mesh for the non-self-consistent bands) on 8 vCPUs (Intel Xeon).", "Together these used 20 vCPU-minutes."]}}